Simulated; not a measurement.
{"formula": "TiAs2", "space_group": "C2/m", "property": "optical response and colour of a metal", "method": {"name": "r²SCAN", "program": "dft", "known_error": "In our tests on 21 metals, its reflectance near 633 nm missed the measured one by 4 percentage points in the median, but by 19 to 28 in copper, TiN and AuAl₂, and in an earlier test by 38 in VN."}, "notes": ["The spectrum is that of independent particles, without local fields or spin–orbit coupling. The free electrons' damping isn't calculated, but taken as 0.1 eV. The transitions between bands are smeared by 0.1 eV, and their lifetimes, which would smooth peaks and dips, are left out.", "A reflectance is a flat surface's at normal incidence, and the colour is that of its mirror reflection in daylight. They and ε are means over polarisations. The film is free-standing and has that mean ε, and the sunlight is AM1.5G. The sphere is far smaller than the wavelength, and a value for a range is a mean over photon energy. The dip is the lowest clear local minimum from 390 to 750 nm, and its place is only rough.", "The lowest plasmon is taken as the first energy at which ε₁ rises through zero with an ε₂ under 2, or under 5 if that zero is sharp. The strongest peak of energy loss can lie far higher. Over 8 eV ε₁ often grazes zero, so the plasmon can be many eV wide, and another zero could have counted. Its energy hasn't been tested against measurement."], "caution": "The crystal's structure or ground state is in some doubt; see the notes after the results.", "values": {"unscreened_plasma_energy_of_free_electrons_eV": 2.91, "least_unscreened_plasma_energy_over_polarisations_eV": 2.25, "polarisation_of_plasmon_and_onset": "in the direction in which the crystal conducts best", "lowest_plasmon_eV": 19.29, "interband_onset_eV": null, "reflectance_percent": {"450 nm": 52, "550 nm": 50, "633 nm": 51, "650 nm": 52}, "permittivity_at_633_nm": {"ε1": 6.2, "ε2": 20}, "dip_in_reflectance": {"wavelength_nm": 600, "reflectance_percent": 50}, "interband_ε2": {"0.5 eV": 67, "0.75 eV": 47, "1 eV": 30, "1.25 eV": 27, "1.5 eV": 26, "2 eV": 19, "3 eV": 20, "5 eV": 12}, "colour_CIELAB": {"L*": 76, "a*": 1, "b*": -2, "C*": 2}, "sunlight_absorbed_by_an_opaque_piece_percent": 45, "daylight_through_a_10_nm_film_percent": 21, "width_of_hyperbolic_range_eV": 0.0, "absorption_of_a_small_sphere_in_water_um2_per_um3": {"400 to 700 nm": 10, "700 to 1350 nm": 4.5}, "mean_interband_ε2_from_800_to_2500_nm": 37}, "structure": {"cell": {"a": 9.085, "b": 3.515, "c": 7.129, "beta": 112.94}, "sites": [["Ti", "4i", 0.1712, 0, 0.1773], ["As", "4i", 0.1514, 0, 0.539], ["As", "4i", 0.4458, 0, 0.1416]], "relaxed_in": "r²SCAN", "starting_structure": "a calculated one from the Alexandria database"}, "ground_state": {"method": "r²SCAN", "program": "dft", "energy_above_hull_meV_per_atom": 56, "magnetic_order": "none"}, "notes_on_the_results": {"notes": ["The free electrons' plasma energy is 2.91 eV (3.5 at 15° from a, 2.8 along b and 2.2 at 38° from c). The plasmon is given for light polarised in the direction in which the crystal conducts best. That polarisation's ε₁ first rises through zero at 0.49 eV, but with an ε₂ of 107 that is too damped to count as a plasmon. The lowest zero that is sharp, or has little loss, is the plasmon at 19.29 eV.", "For light polarised in the direction in which the crystal conducts best, the ε₂ of the transitions between bands is already over 1 at 0.3 eV, the lowest energy that is looked at, so no onset is given. A clear window, in which it stays under 1 just above the plasmon, is looked for only where the plasmon lies under 5 eV.", "At 633 nm, by axis, ε is −2.6 + 22i at 27° from a, 7.6 + 16i along b and 14 + 21i at 50° from c. Depending on the polarisation, the reflectance runs from 45 to 57%, a contrast of 12 points.", "The absorption of a small sphere of it in water has no strong, clear peak between 0.5 and 5 eV, but rises to 45 μm² per μm³ by 5 eV. The sphere's plasmon needs ε₁ near −3.5 and a small ε₂.", "From 0.33 eV to 1.17 eV, ε₁ is negative for one polarisation and positive for another, and that is the widest of several such stretches. But to count as hyperbolic it has to be larger in size than ε₂ in both, and no such range is 0.05 eV wide. Within that stretch it comes nearest at 0.80 eV, where ε is −18 + 65i at 12° from a and 10 + 28i at 35° from c.", "The remaining notes are on the crystal's structure and ground state.", "Another structure of this formula, one from the Materials Project in space group Pnnm, lies 44 meV per atom below the crystal."]}, "run_times": {"this_property": ["r²SCAN single point with independent-particle optics (6 atoms, 576 k-points, 288-point k-mesh for the optics, 85 bands, k·p interpolation between the k-points): 84 s on 4 vCPUs (Intel Xeon)."]}}